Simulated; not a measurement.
{"formula": "LaFeC2", "space_group": "Amm2", "property": "magnetic ground state among collinear orders", "method": {"name": "r²SCAN", "program": "dft", "known_error": "On metals of V to Ni other than oxides and halides in our tests, it told rightly whether a magnet has a net moment or is an antiferromagnet in 82 of 96, made strong magnets' net moments 14% too large on average, and gave moments to 13 of 22 that have no magnetic order. Its competing phases and elements may have used any of our builds. Put on one zero, their energies agreed within 0.13 meV per atom in nine of ten, but about one magnetic run in fifty ended in another state."}, "notes": ["The moments are spins alone, and a site's is that within a sphere whose radius is about 0.4 of its atom's shortest bond.", "r²SCAN puts the magnetic metals Cr, Fe and Co too low in energy beside many of their compounds, so one that has been made can seem unstable, most of all where that element is among its competing phases.", "Plain r²SCAN's moments in the antiferromagnetic metals that we tested were about right where the measured ones are large, but 1 to 2 μB too high where those are about 2 μB or less. Plain r²SCAN also gives moments, small or large, to many metals that have no magnetic order."], "caution": "Some of these results are doubtful; see the notes after them.", "values": {"magnetic_order": "antiferromagnetic", "kind_of_order_is_decided_in_this_method": true, "net_moment_μB_per_formula_unit": 0.0, "site_moments_μB": {"Fe": [1.98, -1.98]}, "list_of_orders": [{"order": "spins opposed in half of the Fe–Fe pairs at 3.80 Å, all at 4.09 Å and none at 6.07 Å", "energy_meV_per_magnetic_atom": -92}, {"order": "the ground state's order (spins opposed in half of the Fe–Fe pairs at 3.80 Å, all at 4.09 Å and all at 6.07 Å)", "energy_meV_per_magnetic_atom": -90}, {"order": "spins opposed in half of the Fe–Fe pairs at 3.80 Å, half at 4.09 Å and none at 6.07 Å", "energy_meV_per_magnetic_atom": -64}, {"order": "spins opposed in all of the Fe–Fe pairs at 3.80 Å, all at 4.09 Å and none at 6.07 Å", "energy_meV_per_magnetic_atom": -43}, {"order": "parallel spins", "energy_meV_per_magnetic_atom": 0}]}, "structure": {"cell": {"a": 4.134, "b": 4.587, "c": 6.014}, "sites": [["La", "2a", 0, 0, 0], ["Fe", "2b", 0.5, 0, 0.407], ["C", "4e", 0.5, 0.1524, 0.7171]], "relaxed_in": "r²SCAN", "starting_structure": "a calculated one, made by putting other elements into a structure from the Materials Project or the Crystallography Open Database and relaxing it with the learned potential PET-OMat"}, "ground_state": {"method": "r²SCAN", "program": "dft", "energy_above_hull_meV_per_atom": 29}, "notes_on_the_results": {"notes": ["By their coarse meshes of k-points, the list's energies can be several meV off.", "Spins are opposed in half of the Fe–Fe pairs at 3.78 Å and in all at 4.13 Å. The spins form alternating (111) layers, 2.7 Å apart.", "This is the lowest state found from 16 collinear starts. The list's distances and energies, per Fe, are from rougher runs with fewer k-points, on the structure relaxed from parallel spins. With the two compared states relaxed and with the full k-points, this state lies 116 meV per Fe below parallel spins. The order that is lowest in the list ends 1.3 meV per Fe above this one. The list leaves out further states, from −40 up.", "By our own fit to the orders' energies, the couplings compete. So a non-collinear order, which this search leaves out, may be lower on the undistorted crystal, although this order's distortion can make up for that.", "In its magnetic order, a distortion strains the crystal by up to 0.8% and shifts atoms by up to 0.03 Å, which is averaged out in the structure that is given."]}}